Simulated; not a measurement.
{"formula": "Lu2MnS4", "space_group": "Fd-3m", "property": "orbital make-up of the electronic states", "method": {"name": "r²SCAN, with Löwdin's projections of the states", "program": "our DFT code", "known_error": "In our tests on 61 crystals, our DFT code and VASP agreed within 0.05 eV on a centre and 1 point on a share nine times in ten, but another choice of orbitals often changes a share by 10 to 60% of itself, and typically moves a centre by 0.1 eV, or by 0.3 for an early metal's d and 0.7 for a metal's p."}, "notes": ["Our DFT code projects the states on free atoms' orbitals, made orthogonal by Löwdin's method, and our own script averages over energy, so counts and shares are approximate.", "A shell's centre is the mean energy of the middle 80% of its filled states, over all its element's atoms, and its marks are the means around their 10% and 90% points. Its count includes its share of the bonds, so a formally empty shell has one too.", "Energies are from the valence-band top, and states are counted down to −12 eV, or −17 for Lu 5d and S 3p. A shell may have gaps between its marks, so its centre is a mean and needn't be a level. Weight in a distant band can pull a mark far out, and the centre too.", "The shares of the highest filled and the lowest empty state are means over any states that are degenerate with them. Those within 0.3 eV can differ, since a flatter band nearby can outweigh that state.", "The rest of the states lies in shells that aren't named, such as most elements' outer s, or in no orbital, as between the atoms. Most metals' empty p shells aren't projected on, so their neighbours' counts and shares take in part of that weight.", "The d shell of Lu is wide enough to take in part of the neighbours' states, so its weight in the filled states can be too high.", "r²SCAN puts Lu's filled 4f levels too high, so their centre is too shallow.", "These states are calculated without spin–orbit coupling, which would split Lu 4f.", "The remaining notes are on the crystal's structure and ground state.", "r²SCAN can choose the wrong magnetic order, or give one to a crystal that really has none."], "caution": "The crystal's structure or ground state is in some doubt; see the notes after the results.", "structure": {"origin_choice": 2, "cell": {"a": 10.899}, "sites": [["Lu", "16c", 0, 0, 0], ["Mn", "8b", 0.375, 0.375, 0.375], ["S", "32e", 0.2453, 0.2453, 0.2453]], "relaxed_in": "r²SCAN", "starting_structure": "a measured one from the Crystallography Open Database"}, "values": {"filled_shells": {"Lu 5d": {"electrons_per_atom": 1.8, "centre_eV": null, "lower_mark_eV": null, "upper_mark_eV": -1.3}, "Lu 4f": {"electrons_per_atom": 14.0, "centre_eV": -3.88, "lower_mark_eV": -4.0, "upper_mark_eV": -3.8}, "Mn 3d": {"electrons_per_atom": 5.3, "centre_eV": -2.43, "lower_mark_eV": -3.8, "upper_mark_eV": -0.7}, "S 3p": {"electrons_per_atom": 4.8, "centre_eV": -2.27, "lower_mark_eV": -3.9, "upper_mark_eV": -0.8}}, "shares_within_0.3_eV_of_the_valence_band_top_percent": {"S 3p": 73, "Mn 3d": 19, "Lu 5d": 4, "Lu 4f": 2, "the rest": 3}, "shares_within_0.3_eV_of_the_conduction_band_bottom_percent": {"Lu 5d": 61, "Mn 3d": 6, "S 3p": 6, "the rest": 27}, "shares_of_the_highest_filled_state_percent": {"S 3p": 76, "Mn 3d": 18, "Lu 5d": 2, "Lu 4f": 2, "the rest": 2}, "shares_of_the_lowest_empty_state_percent": {"Lu 5d": 63, "S 3p": 5, "the rest": 33}}, "ground_state": {"method": "r²SCAN", "program": "our DFT code", "energy_above_hull_meV_per_atom": 0, "magnetic_order": "antiferromagnetic"}, "notes_on_the_results": {"notes": ["Part of Lu 5d lies far down, among the s bands, which pull its lower mark down to −12.0 eV, and can pull its centre too, which comes out at −3.97 eV, so neither is given as a value.", "The remaining notes are on the crystal's structure and ground state.", "Without a U, the gap in r²SCAN of a compound with moments on an open d shell can be several times too narrow."]}, "run_times": {"this_property": ["Our DFT code, r²SCAN single point with density of states (28 atoms, 48 k-points, 320-point k-mesh for the density of states, spin-polarised): 1.8 min on 16 vCPUs (AMD EPYC)."]}}